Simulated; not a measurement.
{"formula": "Ti3Ni2Au3", "space_group": "P-62m", "property": "optical response and colour of a metal", "method": {"name": "r²SCAN", "program": "dft", "known_error": "In our tests on 21 metals, its reflectance near 633 nm missed the measured one by 4 percentage points in the median, but by 19 to 28 in copper, TiN and AuAl₂, and in an earlier test by 38 in VN."}, "notes": ["The spectrum is that of independent particles, without local fields or spin–orbit coupling. The free electrons' damping isn't calculated, but taken as 0.1 eV. The transitions between bands are smeared by 0.1 eV, and their lifetimes, which would smooth peaks and dips, are left out.", "A reflectance is a flat surface's at normal incidence, and the colour is that of its mirror reflection in daylight. They and ε are means over polarisations. The film is free-standing and has that mean ε, and the sunlight is AM1.5G. The sphere is far smaller than the wavelength, and a value for a range is a mean over photon energy.", "r²SCAN puts the filled d bands of Au too high, so any transitions from them begin too low, in a true metal by some tenths of an eV.", "The lowest plasmon is taken as the first energy at which ε₁ rises through zero with an ε₂ under 2, or under 5 if that zero is sharp. The strongest peak of energy loss can lie far higher. Over 8 eV ε₁ often grazes zero, so the plasmon can be many eV wide, and another zero could have counted. Its energy hasn't been tested against measurement."], "structure": {"cell": {"a": 6.767, "c": 3.065}, "sites": [["Ti", "3f", 0.4146, 0, 0], ["Ni", "2d", "1/3", "2/3", 0.5], ["Au", "3g", 0.7559, 0, 0.5]], "relaxed_in": "r²SCAN", "starting_structure": "a calculated one from the Alexandria database"}, "values": {"unscreened_plasma_energy_of_free_electrons_eV": 3.1, "least_unscreened_plasma_energy_over_polarisations_eV": 1.92, "polarisation_of_plasmon_and_onset": "along c", "lowest_plasmon_eV": 11.32, "interband_onset_eV": null, "reflectance_percent": {"450 nm": 53, "550 nm": 56, "633 nm": 56, "650 nm": 55}, "permittivity_at_633_nm": {"ε1": 4.7, "ε2": 27}, "interband_ε2": {"0.5 eV": 55, "0.75 eV": 43, "1 eV": 42, "1.25 eV": 34, "1.5 eV": 23, "2 eV": 27, "3 eV": 18, "5 eV": 6.1}, "colour_CIELAB": {"L*": 79, "a*": 0, "b*": 2, "C*": 2}, "sunlight_absorbed_by_an_opaque_piece_percent": 42, "daylight_through_a_10_nm_film_percent": 18, "width_of_hyperbolic_range_eV": 0.0, "absorption_of_a_small_sphere_in_water_um2_per_um3": {"400 to 700 nm": 12, "700 to 1350 nm": 4.3}, "mean_interband_ε2_from_800_to_2500_nm": 39}, "ground_state": {"method": "r²SCAN", "program": "dft", "energy_above_hull_meV_per_atom": 24, "magnetic_order": "none"}, "notes_on_the_results": {"notes": ["The free electrons' plasma energy is 3.10 eV (1.9 across c and 4.6 along c). The plasmon is given for light polarised along c, where the crystal conducts best. That polarisation's ε₁ first rises through zero at 1.87 eV, but with an ε₂ of 19 that is too damped to count as a plasmon. The lowest zero that is sharp, or has little loss, is the plasmon at 11.32 eV.", "Up to 8 eV, the mean ε₂ of the transitions between bands has a local peak of 8.7 at 6.2 eV. For light polarised along c, the ε₂ of the transitions between bands is already over 1 at 0.3 eV, the lowest energy that is looked at, so no onset is given. A clear window, in which it stays under 1 just above the plasmon, is looked for only where the plasmon lies under 5 eV.", "At 633 nm, depending on the polarisation, it reflects 57% across c and 53% along c, a contrast of 4 points.", "Between 0.5 and 5 eV, a small sphere of it in water absorbs with its most prominent peak at 4.96 eV, where its cross-section for each volume is 80 μm² per μm³ and ε is −3.0 + 6.0i for the polarisation that absorbs most. The sphere's plasmon needs ε₁ near −3.5 and a small ε₂.", "From 0.3 eV, the lowest energy that is looked at, to 1.86 eV, ε₁ is negative for one polarisation and positive for another, and that is the widest of several such stretches. But to count as hyperbolic it has to be larger in size than ε₂ in both, and no such range is 0.05 eV wide. Within that stretch it comes nearest at 0.80 eV, where ε is 27 + 40i across c and −32 + 52i along c."]}, "run_times": {"this_property": ["r²SCAN single point with independent-particle optics (8 atoms, 686 k-points, 131 bands, k·p interpolation between the k-points): 2.0 min on 4 vCPUs (AMD EPYC)."]}}